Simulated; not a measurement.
{"formula": "Ir4Al", "space_group": "I4/m", "property": "Bader charges", "method": {"name": "r²SCAN, with Bader's analysis of the density", "program": "our DFT code", "known_error": "In our tests on over 100 crystals, our DFT code's and VASP's mean charges of an element differed by 0.01 e in the median, and by about 0.3 e at most, in perchlorates, where our DFT code's match a calculation with all the electrons."}, "notes": ["A Bader charge is not an oxidation state: in a salt it's usually smaller, and in an alloy it also counts how the atoms share the space.", "Our own script averages the atoms' charges, and gives any maximum of the density on a bond between two like atoms of a non-metal or metalloid to those atoms.", "Electrons between the atoms, as in an electride, count as an atom's unless the density has a maximum there.", "The values leave out spin–orbit coupling."], "structure": {"cell": {"a": 6.041, "c": 3.861}, "sites": [["Ir", "8h", 0.1959, 0.3975, 0], ["Al", "2a", 0, 0, 0]], "relaxed_in": "r²SCAN", "starting_structure": "a calculated one from the Alexandria database"}, "values": {"mean_charges_e": {"Ir": -0.56, "Al": 2.24}, "mean_basin_volumes_Å3": {"Ir": 16.5, "Al": 4.5}}, "ground_state": {"method": "r²SCAN", "program": "our DFT code", "energy_above_hull_meV_per_atom": 87, "magnetic_order": "none"}, "run_times": {"this_property": ["Our DFT code, r²SCAN single point with Bader charges (5 atoms, 1,215 k-points): 14 s on 4 vCPUs (AMD EPYC)."]}}